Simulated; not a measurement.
{"material": "amorphous Ge₃₉Si₁₀Te₃₁Se₂₀", "family": "selector and phase-change alloys", "design": {"base": "Ge", "second": "Si", "second_percent": 10, "third": "Se", "third_percent": 20, "fourth": "Te", "fourth_percent": 31}, "nominal_atomic_percent": {"Ge": 39.0, "Se": 20.0, "Si": 10.0, "Te": 31.0}, "method": "A learned potential (a NEP) cooled 6 melts of about 100 atoms (starting temperature 1200 K) at 0.7 K/ps, under 0.3 GPa, and another, PET-MAD, annealed them. r²SCAN+rVV10 then relaxed each glass's atoms and volume at 0 K. The melts were cooled under a load, which was chosen to bring six trial glasses near their measured densities. So fast a quench leaves more disorder than a real glass has, and the composition may really crystallise or unmix. VASP then calculated the cells in r²SCAN+rVV10 at one k-point, without spin. A cell counts as relaxed if no force is over 0.15 eV/Å. A learned potential proposes how the ions follow a strain or a field, and directions in which it slides are pinned. That can leave one cell's modulus a fifth too high. The moduli are Voigt's averages, an upper bound. Neighbours are counted within 0.4 Å of the sum of their covalent radii but not across four-membered rings, and their means are over the atoms. The mean bond length averages each kind of bond's median. The formation energy is from the elements' crystals and molecules, whose runs had their own cutoff and k-meshes, with no correction. The electrons' responses are plain r²SCAN's. The spectrum is of independent electrons on a finer mesh, with the empty bands raised by HSE06's shift. Tauc's line is fitted where α is 100,000 to 400,000 per cm. The index is at 1550 nm, from that spectrum alone. The index leaves out the defects' absorption, below the Tauc gap or under 0.25 eV in r²SCAN. A nearly gapless cell's index can be a fifth from the others'.", "check_against_measurements": {"summary": "Against measurements on chalcogenide films and glasses, this method's mean error, and its root-mean-square error in a change, were: density 3% low and 4% (32 cases, and 1 with no value); Young's modulus 14% low and 20% (32 cases); index 7% high and 11% (18 cases); dielectric constant κ 4% high and 24% (8 cases, and 2 with no value); Tauc gap 22% low and 29% (27 cases). Over amorphous materials of all sorts, they were 1% high and 2% for 50 bond lengths, and 1% high and 13% for 53 coordination numbers. Between like materials the Tauc gap did no better than predicting no change. There were too few cases to judge dielectric constant κ. No formation energy or thermal conductivity was compared.", "properties": {"density": {"bar": "met", "least_change_taken_as_resolved": "10%"}, "Young's modulus": {"bar": "missed, with an error in a change of 20%, against a bar of 13% and 44% for predicting no change", "least_change_taken_as_resolved": "22%"}, "refractive index": {"bar": "missed, with an error in a change of 11%, against a bar of 3.5% and 22% for predicting no change", "least_change_taken_as_resolved": "13%"}, "mean bond length": {"bar": "missed, with an error in a change of 2.7% among films, against a bar of 2% and 22% for predicting no change", "least_change_taken_as_resolved": "4%"}, "mean coordination number": {"bar": "missed, with an error in a change of 13% (15% among films), against a bar of 10% and 69% for predicting no change", "least_change_taken_as_resolved": "17%"}}, "failed": {"Tauc gap, between like materials": "an error in a change of 29%, against a bar of 9% and 24% for predicting no change"}}, "remarks": ["Tauc's line is fitted to the cells' mean r²SCAN spectrum of independent electrons, raised by that much, where α is 100,000 to 400,000 cm⁻¹."], "caution": "Some of these results are doubtful; see the notes after them.", "density_g_per_cm3": {"mean": 4.854, "standard_error": 0.031, "cells": 6}, "youngs_modulus_gpa": {"mean": 26.947, "standard_error": 0.959, "cells": 6}, "refractive_index": {"mean": 3.904, "standard_error": 0.148, "cells": 4}, "static_dielectric_constant": {"mean": 18.58, "standard_error": 1.212, "cells": 3}, "tauc_gap_ev": {"mean": 0.783, "standard_error": 0.084, "cells": 4}, "mean_coordination": {"mean": 2.973, "standard_error": 0.015, "cells": 6}, "mean_bond_length_angstrom": {"mean": 2.563, "standard_error": 0.007, "cells": 6}, "formation_energy_ev_per_atom": {"mean": -0.03, "standard_error": 0.002, "cells": 6}, "reuss_lower_bound_on_youngs_modulus_gpa": 24.777, "neighbours": {"Ge": {"Ge": {"number": 1.145, "median_distance_angstrom": 2.524}, "Se": {"number": 0.697, "median_distance_angstrom": 2.487}, "Si": {"number": 0.145, "median_distance_angstrom": 2.416}, "Te": {"number": 1.577, "median_distance_angstrom": 2.713}}, "Se": {"Ge": {"number": 1.358, "median_distance_angstrom": 2.487}, "Si": {"number": 0.825, "median_distance_angstrom": 2.288}}, "Si": {"Ge": {"number": 0.567, "median_distance_angstrom": 2.416}, "Se": {"number": 1.65, "median_distance_angstrom": 2.288}, "Si": {"number": 0.467, "median_distance_angstrom": 2.356}, "Te": {"number": 1.317, "median_distance_angstrom": 2.533}}, "Te": {"Ge": {"number": 1.984, "median_distance_angstrom": 2.713}, "Si": {"number": 0.425, "median_distance_angstrom": 2.533}}}, "spectrum": {"note": "Near and below the gap it includes the defect states that so fast a quench leaves.", "photon_energy_ev": [0.3, 0.8, 1.3, 1.8, 2.3, 2.8, 3.3, 3.8], "epsilon_2": [0.0, 2.262, 4.515, 7.022, 9.352, 11.158, 12.504, 13.035]}, "notes_on_the_results": {"remarks": ["Cell 3 gave no response to a field. The electrons didn't reach self-consistency.", "Cell 2's response to a field is kept, but is doubtful. Its gap in r²SCAN is under 0.25 eV on the spectrum's finer mesh, and defect levels often inflate such a cell's ε∞, which here is 12.6.", "Where a cell's gap on that mesh is over 0.25 eV, ε∞ is 11.7, 10.7.", "HSE06's highest filled and lowest empty levels at Γ, which may be a defect's, lie 0.81, 0.66, 0.71, 1.15 eV apart in the cells. It puts the six levels on each side of the gap 0.32 eV further apart, on average, than r²SCAN does.", "The cells' own indices are 3.889, 3.951, 4.249, 3.514, and those cells' mean density is 4.831 g/cm³.", "These cells' mean spectrum absorbs at the index's wavelength (α is about 20,000 cm⁻¹), so that figure is the real part."]}, "run_times": ["melt and quench on a learned NEP in LAMMPS, and an anneal on PET-MAD-S 1.6, 6 runs (100 atoms): 1,511 to 1,551 s each on 4 vCPUs (AMD EPYC).", "r²SCAN+rVV10 relaxation in VASP, 6 runs (100 atoms): 465 to 1,020 s each on 16 vCPUs (AMD EPYC, Intel Xeon).", "r²SCAN response to a field in VASP, 3 runs (100 atoms): 1,201 to 2,413 s each on 16 vCPUs (AMD EPYC, Intel Xeon).", "r²SCAN+rVV10 force constants in VASP, 3 runs (100 atoms): 588 to 713 s each on 16 vCPUs (AMD EPYC).", "r²SCAN+rVV10 elastic constants in VASP, 6 runs (100 atoms): 674 to 1,163 s each on 16 vCPUs (AMD EPYC, Intel Xeon).", "HSE06 levels in VASP, 4 runs (100 atoms): 156 to 191 s each on 16 vCPUs (AMD EPYC, Intel Xeon).", "r²SCAN optical spectrum in VASP, 4 runs (100 atoms): 417 to 704 s each on 16 vCPUs (AMD EPYC, Intel Xeon).", "r²SCAN response to a field in VASP, with no result: 6,408 s on 16 vCPUs (AMD EPYC)."]}